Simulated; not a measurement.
{"formula": "CoIr5", "space_group": "P-62m", "property": "electric field gradients and quadrupole couplings", "method": {"name": "r²SCAN", "program": "dft", "known_error": "These runs use the DFT code's usual PAW data, as the ground state did."}, "notes": ["The gradients are for atoms at rest. Vzz is the tensor's principal value of largest size. A coupling is the size of eQVzz/h, for the isotope's tabulated quadrupole moment Q (Stone, IAEA, INDC(NDS)-0833, 2021). A site's number counts its element's sites in the structure's order.", "Spin–orbit coupling is left out, which can move the gradients at and beside Ir. In our tests it moved some heavy elements' by next to nothing, and Bi's in Bi₂Se₃ by over half.", "The remaining notes are on the crystal's structure and ground state.", "r²SCAN puts the magnetic metals Cr, Fe and Co too low in energy beside many of their compounds, so one that has been made can seem unstable, most of all where that element is among its competing phases.", "A non-collinear magnetic order, of which none was calculated, may be lower.", "r²SCAN can give a metal moments that are too large, or that the real one lacks, and can choose the wrong order."], "caution": "Some of these results are doubtful; see the notes after them.", "values": {"sites": {"Co": {"Vzz_1e21_V_per_m2": -0.64, "asymmetry": 0.31, "isotope": "59Co", "quadrupole_coupling_size_MHz": 6.51, "highest_NQR_line_MHz": 1.38}, "Ir1": {"Vzz_1e21_V_per_m2": -2.67, "asymmetry": 0.21, "Vzz_axis": "along c", "isotope": "191Ir", "quadrupole_coupling_size_MHz": 52.6, "highest_NQR_line_MHz": 26.5}, "Ir2": {"Vzz_1e21_V_per_m2": 2.08, "asymmetry": 0.94, "Vzz_axis": "at right angles to c", "isotope": "191Ir", "quadrupole_coupling_size_MHz": 41.0, "highest_NQR_line_MHz": 23.3}}}, "structure": {"cell": {"a": 4.688, "c": 4.347}, "sites": [["Co", "1a", 0, 0, 0], ["Ir", "2c", "1/3", "2/3", 0], ["Ir", "3g", 0.329, 0, 0.5]], "relaxed_in": "r²SCAN", "starting_structure": "a calculated one from the Alexandria database"}, "ground_state": {"method": "r²SCAN", "program": "dft", "energy_above_hull_meV_per_atom": 66, "magnetic_order": "antiferromagnetic"}, "notes_on_the_results": {"notes": ["At Ir1, a coarser mesh of k-points changes the gradient by 5%.", "By Löwdin's projections in the DFT code, Ir1's d orbitals hold 7.88 electrons, and dxy + dx²−y² − (dxz + dyz)/2 − dz² is +0.11, with z along the axis of Vzz; Ir2's d orbitals hold 7.89 electrons, and dxy + dx²−y² − (dxz + dyz)/2 − dz² is +0.04, with z along the axis of Vzz. These counts move charge from anions to cations, so they compare only between sites with like neighbours, and to about 0.03 electron. A positive imbalance makes Vzz more positive, but uneven p orbitals, which aren't counted, often outweigh it.", "The gradient at Ir1 and Ir2 is less sure than the known error says.", "At Co, a coarser mesh of k-points may change the gradient by up to a quarter, or by 0.04 × 10²¹ V/m² where it is small.", "The gradients are those of the magnetic state, whose order, uneven filling of the orbitals or slight distortion can give a site a gradient or an asymmetry that the structure's symmetry forbids. Where it makes a site's atoms differ, the largest is given. Vzz runs from −1.83 to +2.08 at Ir2. An NQR line leaves out the hyperfine field of that order, which would split it.", "Where the asymmetry is near 1, Vzz's sign and axis say little.", "The remaining notes are on the crystal's structure and ground state.", "Another structure of this formula, one from Alexandria in space group Cmmm, lies 51 meV per atom below the crystal."]}, "run_times": {"this_property": ["r²SCAN single point with electric field gradients (12 atoms, 1,215 k-points, spin-polarised): 2.4 min on 16 vCPUs (Intel Xeon).", "r²SCAN single point with electric field gradients on a coarser k-mesh as a check (12 atoms, 540 k-points, spin-polarised): 4.5 min on 4 vCPUs (Intel Xeon).", "r²SCAN single point (12 atoms, 540 k-points, spin-polarised): 82 s on 16 vCPUs (AMD EPYC).", "Together these used 78 vCPU-minutes."]}}